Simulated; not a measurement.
{"formula": "MgPbAt4", "space_group": "C2/m", "property": "spin–orbit splittings at the band edges", "method": {"name": "r²SCAN with spin–orbit coupling", "program": "dft", "known_error": "In our tests on 11 semiconductors with no atom heavier than tellurium, r²SCAN's split-off energies were typically 5% under the measured ones (in Carrier and Wei, arXiv:cond-mat/0403409), while its gaps are usually too narrow, and its spin splittings have had only one test against measurement (Sakano et al., arXiv:1205.3005)."}, "notes": ["The bands, and so the gap, were made self-consistent with spin–orbit coupling, with no atom moved.", "The crystal has an inversion, which with time reversal keeps every level twofold, so no band's spins are split.", "Coordinates of k are in the reciprocal axes of the conventional cell.", "The remaining notes are on the crystal's structure and ground state.", "Nearly all the compounds of At from which the hull is built are copies of like elements' compounds, so a missing competing phase is likelier than usual.", "Spin–orbit coupling, left out unless a result names it, is strong in At. In our r²SCAN tests it raised four astatides' formation energies by 0.2 eV per At atom, lowered KAtF₄'s by as much, and narrowed the astatides' gaps by up to 0.9 eV.", "The gap in r²SCAN+rVV10 is typically 20 to 30% too narrow, by our tests.", "With spin–orbit coupling a gap in r²SCAN+rVV10 is usually too narrow, so it needn't be nearer the real one than the gap without."], "values": {"r²SCAN_gap_without_the_coupling_eV": 2.35, "r²SCAN_gap_with_the_coupling_eV": 1.34, "valence_top_at": "zone-boundary point k = (0, 0, 0.5)", "conduction_bottom_at": "zone-boundary point k = (1, 0, 0)", "valence_spin_splitting_meV": 0, "valence_spin_splitting_coefficient_α_eV_Å": 0, "conduction_spin_splitting_meV": 0, "conduction_spin_splitting_coefficient_α_eV_Å": 0}, "structure": {"cell": {"a": 16.154, "b": 4.423, "c": 7.87, "beta": 118.01}, "sites": [["Pb", "2a", 0, 0, 0], ["Mg", "2d", 0, 0.5, 0.5], ["At", "4i", 0.1257, 0, 0.7707], ["At", "4i", 0.369, 0, 0.6783]], "relaxed_in": "r²SCAN+rVV10", "starting_structure": "a guess, made by putting other elements into a structure that a learned potential had relaxed, and scaling its cell"}, "ground_state": {"method": "r²SCAN+rVV10", "program": "dft", "energy_above_hull_meV_per_atom": 18, "magnetic_order": "none"}, "notes_on_the_results": {"notes": ["Without the coupling, the conduction edge at the zone-boundary point k = (1, 0, 0) has three levels within 1.07 eV. With it, the second pair of levels there lies 1.19 eV higher than the first, and the third 1.66 eV higher. The closest fit to one threefold level has a split-off energy of 1.04 eV. That doesn't count as a value, since levels so far apart may be unrelated, and fit by chance.", "Without the coupling, the valence edge isn't a threefold level that lies clear of the other bands, so it gets no split-off energy."]}, "run_times": {"this_property": ["r²SCAN single point, 2 runs (6 atoms): 12 s (45 k-points) and 35 s (160 k-points) on 4 vCPUs (Intel Xeon).", "r²SCAN single point with band energies, 2 runs (6 atoms, 45 k-points): 23 s (bands at 37 k-points) and 43 s (bands at 92 k-points) on 4 vCPUs (Intel Xeon).", "r²SCAN+SOC single point with band energies (6 atoms, 45 k-points, with a search for the band edges over many further k-points): 3.8 min on 16 vCPUs (Intel Xeon).", "Together these used 69 vCPU-minutes."]}}